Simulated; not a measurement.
{"formula": "CsHfCl5", "space_group": "Immm", "property": "refractive index and optical absorption", "method": {"name": "r²SCAN+rVV10 by independent particles, moved to HSE06's gap, without excitons, local fields, phonons or spin–orbit coupling", "program": "dft", "known_error": "In our tests on 54 crystals with direct gaps over 1.2 eV, it missed the refractive index measured below the gap by 3% on average, while Abbe numbers were about a quarter too high, and absorption near the edge was often only half the measured."}, "notes": ["The onsets rest on HSE06's gap, which is too narrow in such halides, and leave out excitons, which lower a real edge and so take back part of that error. In our tests on five, that gap lay from 1.5 eV under the measured edge of absorption to 0.3 above it.", "Coordinates of k are in the reciprocal axes of the conventional cell.", "The remaining notes are on the crystal's structure and ground state.", "The gap of a halide in r²SCAN+rVV10 is typically 25 to 35% too narrow, by our tests.", "With spin–orbit coupling a gap in r²SCAN+rVV10 is usually too narrow, so it needn't be nearer the real one than the gap without."], "caution": "Some of these results are doubtful; see the notes after them.", "structure": {"cell": {"a": 5.138, "b": 7.348, "c": 11.202}, "sites": [["Cs", "2a", 0, 0, 0], ["Hf", "2c", 0.5, 0.5, 0], ["Cl", "2d", 0.5, 0, 0.5], ["Cl", "8l", 0, 0.2346, 0.3503]], "relaxed_in": "r²SCAN+rVV10", "starting_structure": "a calculated one from the Alexandria database"}, "values": {"refractive_index_at_long_wavelengths": 1.8, "electronic_permittivity": 3.23, "refractive_index_at_589_nm": 1.84, "refractive_index_at_589_nm_by_polarisation": {"along a": 1.8, "along b": 1.86, "along c": 1.85}, "birefringence_at_long_wavelengths": 0.062, "birefringence_at_589_nm": 0.068, "abbe_number": 28, "onset_of_direct_absorption_at_1_per_μm_eV": 4.85, "onset_above_band_gap_eV": 0.26, "onset_of_direct_absorption_at_10_per_μm_eV": 5.05, "direct_absorption_at_589_nm_per_μm": 0, "efficiency_of_an_ideal_solar_cell_0.5_μm_thick_by_direct_absorption_percent": 0.0}, "ground_state": {"method": "r²SCAN+rVV10", "program": "dft", "energy_above_hull_meV_per_atom": 77, "magnetic_order": "none"}, "notes_on_the_results": {"notes": ["Every transition is moved up by 0.89 eV, which makes the least direct gap 4.77 eV, as in HSE06. The band gap in HSE06 is 4.59 eV, and without phonons nothing is absorbed between the two.", "The transition across r²SCAN+rVV10's least direct gap, at a point near k = (0, 0.14, 0), is forbidden or nearly so: its Kane energy 2|p|²/m is under 0.01 eV. The first transition at that point whose mean Kane energy is 1 eV or more lies 0.26 eV higher.", "Some polarisation reaches 1 per μm at 4.83 eV, and at 4.91 eV all of them do, a spread of 0.08 eV. By axis, it is first reached at 4.83 eV along a, 4.91 eV along b and 4.86 eV along c.", "Up to 12 eV, the mean ε₂, smoothed by 0.1 eV, has peaks of 4.5 at 6.0 eV and 3.9 at 9.8 eV.", "Spin–orbit coupling, which is left out, narrows the least direct gap by 0.11 eV, and may move the onsets by as much.", "The remaining notes are on the crystal's structure and ground state.", "The crystal's strongest bonds, judged by their lengths, formed layers before its relaxation, and now form a three-dimensional network."]}, "run_times": {"this_property": ["HSE06 single point with band energies (7 atoms, 36 k-points, bands at 5 k-points): 11 s on 16 vCPUs (Intel Xeon).", "r²SCAN+rVV10 single point with independent-particle optics (7 atoms, 96 k-points, 48-point k-mesh for the optics, 78 bands, k·p interpolation between the k-points): 33 s on 4 vCPUs (Intel Xeon).", "r²SCAN+rVV10 single point with independent-particle optics (7 atoms, 96 k-points, 1 k-point for the optics, 24 empty bands): 21 s on 4 vCPUs (Intel Xeon).", "Together these used 6.5 vCPU-minutes."]}}